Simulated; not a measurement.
{"reaction": "BMe(OH)2 → BMe(OH) + OH", "what": "Loss of OH from dihydroxy(methyl)borane as a radical, in the gas", "ligands": {"Me": "methyl", "OH": "hydroxo"}, "about": "Each species is calculated as one uncharged molecule in vacuum, in its lowest form found, whatever its form in a real solid, liquid or vapour. Molecules are chosen to fill series, and some have never been made.", "series": ["Loss of OH from MMe(OH)2 as a radical, in the gas", "Loss of X from BMeX2 as a radical, in the gas", "Loss of OH from B(OH)2Z as a radical, in the gas", "Loss of OH from B(OH)ₙMe₃₋ₙ as a radical, in the gas"], "method": {"program": "The DFT code, in Gaussian basis sets, with all electrons and scalar relativity (X2C).", "structures": "Shapes, conformers and spins were searched with the learned potential OrbMol-v2. The lowest few of each spin were then relaxed in PBE0-D3(BJ), which also gave the harmonic vibrations. That used x2c-TZVPPall on C and H, and the energies' basis on other atoms.", "energies": "Single points on those structures, each with a search for lower electronic states, in x2c-TZVPPall (quadruple zeta from K on) with added diffuse functions, and with no counterpoise correction. Open shells are unrestricted, and so is a singlet where that lowers it. Each species has the spin that is lowest in ωB97M-V, which is the main method. ωB97M(2) is a double hybrid.", "CCSD(T)": "On restricted Hartree–Fock orbitals, in x2c-TZVPPall, plus MP2's change on going to x2c-QZVPPall with added diffuse functions. Hf to Hg instead have cc-pwCVTZ-PP and cc-pwCVQZ-PP, with core potentials. The valence is correlated, with any shells just under it, and the rest is frozen. It isn't extrapolated to a complete basis.", "thermal_terms": "An ideal gas at 1 bar, of rigid rotors with PBE0-D3(BJ)'s unscaled harmonic vibrations. The entropy of modes under about 100 cm⁻¹ is damped by Grimme's formula. Only one conformer counts, so entropies and free energies of floppy molecules are rough. All the methods share these terms, and the spin–orbit shift.", "charges_and_bond_orders": "Intrinsic charges and spin populations come from the DFT code's own form of intrinsic atomic orbitals, and bond orders are Wiberg–Mayer indices in similar orbitals.", "spin_orbit_coupling": "Only degenerate radicals' first-order lowering is counted, from their PBE0 orbitals, or for a free atom from the DFT code's built-in PBE atom."}, "check_against_measurements": "This reaction counts as unchecked, as the check had too few cases like it. On 36 measured main-group bond enthalpies (nearly all to H, halogens or alkyls, and none of them to Ga or In), ωB97M-V is off by a mean of 10 kJ/mol (3.1%), and passes the marks that were set beforehand.", "check_of_the_search": "Of 139 random reactions that were searched again, with 2.5 times the effort and other random starts, 0 of 263 species and 2 of 32 saddles came out over 4 kJ/mol lower. The largest fall in a barrier was 41 kJ/mol (13%). The reaction enthalpies moved by a mean of 0.1 kJ/mol (0.04%). That leaves out 1 whose repeat hadn't ended.", "products_less_reactants": {"enthalpy_at_298_K_kJ_per_mol": {"ωB97M-V": 619.6, "PBE0-D3(BJ)": 598.5, "r²SCAN-D4": 591.6, "ωB97M(2)": 618.5, "CCSD(T)": 614.8}, "agreement": "The 5 values agree on its sign. They span 28 kJ/mol, or 5% of ωB97M-V's.", "its_parts_kJ_per_mol": {"ωB97M-V electronic energy": 637.7, "spin–orbit shift": -0.8, "PBE0-D3(BJ) zero-point energy": -24.3, "heating to 298 K": 7.0}, "PBE0-D3(BJ)_entropy_at_298_K_J_per_mol_K": 162, "ωB97M-V_Gibbs_energy_at_1_bar_kJ_per_mol": {"298 K": 571, "500 K": 538, "700 K": 505}, "D3(BJ)_dispersion's_part_of_PBE0's_value_kJ_per_mol": 2.8}, "the_broken_bond_in_PBE0-D3(BJ)": {"ligand": "OH", "distances_Å": {"B–O": 1.373}, "bond_order": 1.12, "relaxed_force_constant_N_per_m": 590, "ligand's_intrinsic_charge_e": -0.23, "ligand's_Bader_charge_e": -0.81, "electronic_energy_to_part_the_unrelaxed_fragments_kJ_per_mol": 619, "their_relaxation_afterwards_kJ_per_mol": {"the rest": -2, "the ligand": -1}}, "ceilings_on_the_rate": {"method": "A rough ceiling, as no path was searched: the equilibrium constant, times the rate at which the two products would rejoin if every collision of hard spheres 5 Å across did so, and at most kT/h. A barrier to rejoining, a change of spin or the need to line up makes the real rate lower, perhaps by powers of ten. It's the forward rate alone, in the high-pressure limit, so a small molecule at a reactor's pressure can be far slower, and a surface far faster. The rates aren't checked against measurements, and an error of 10 kJ/mol changes one 8-fold at 300 °C. The methods share their entropies, whose error can be tenfold too, and isn't in the spread.", "200 °C": {"log10_of_the_rate_per_s": {"ωB97M-V": -49.9, "PBE0-D3(BJ)": -47.5, "r²SCAN-D4": -46.8, "ωB97M(2)": -49.7, "CCSD(T)": -49.3}, "spread_across_methods_in_powers_of_ten": 3.1, "in_ωB97M-V": {"set_by": "the products' parting", "ΔH_kJ_per_mol": 621, "log10_of_the_prefactor_of_exp(−ΔH/RT)_per_s": 18.7}}, "300 °C": {"log10_of_the_rate_per_s": {"ωB97M-V": -37.9, "PBE0-D3(BJ)": -36.0, "r²SCAN-D4": -35.4, "ωB97M(2)": -37.8, "CCSD(T)": -37.5}, "spread_across_methods_in_powers_of_ten": 2.5, "in_ωB97M-V": {"set_by": "the products' parting", "ΔH_kJ_per_mol": 621, "log10_of_the_prefactor_of_exp(−ΔH/RT)_per_s": 18.6}}, "400 °C": {"log10_of_the_rate_per_s": {"ωB97M-V": -29.6, "PBE0-D3(BJ)": -27.9, "r²SCAN-D4": -27.4, "ωB97M(2)": -29.5, "CCSD(T)": -29.2}, "spread_across_methods_in_powers_of_ten": 2.2, "in_ωB97M-V": {"set_by": "the products' parting", "ΔH_kJ_per_mol": 621, "log10_of_the_prefactor_of_exp(−ΔH/RT)_per_s": 18.6}}}, "species": [{"species": "BMe(OH)2", "name": "dihydroxy(methyl)borane", "formula": "CH5BO2", "spin": "singlet", "starts_relaxed": {"by the learned potential": 32, "by DFT, until clearly higher": 1}, "in_PBE0-D3(BJ)": {"bonds_to_the_centre": [{"ligand": "Me", "count": 1, "distances_Å": {"B–C": 1.57}, "bond_order": 0.98, "relaxed_force_constant_N_per_m": 379, "ligand's_intrinsic_charge_e": -0.16}, {"ligand": "OH", "count": 1, "distances_Å": {"B–O": 1.373}, "bond_order": 1.12, "relaxed_force_constant_N_per_m": 590, "ligand's_intrinsic_charge_e": -0.23}, {"ligand": "OH", "count": 1, "distances_Å": {"B–O": 1.362}, "bond_order": 1.14, "relaxed_force_constant_N_per_m": 628, "ligand's_intrinsic_charge_e": -0.22}], "angles_degrees": {"C–B–O": [120, 123], "O–B–O": [117]}, "centre's_charge_e": {"intrinsic": 0.61, "Bader": 2.25}, "dipole_moment_D": 1.47, "highest_filled_level_eV": -9.23, "orbital_gap_eV": 8.88, "zero_point_energy_kJ_per_mol": 186.5, "entropy_at_298_K_J_per_mol_K": 298, "strongest_harmonic_infrared_bands_[cm⁻¹,km/mol]": [[522, 151], [1010, 135], [1395, 327], [1415, 226], [1475, 89]], "atoms_Å": "B 0.000 0.000 0.000; C -0.958 -1.234 -0.154; H -1.933 -1.010 0.289; H -1.127 -1.488 -1.200; H -0.577 -2.120 0.359; O 0.584 0.358 1.190; H 0.362 -0.228 1.912; O 0.270 0.785 -1.080; H 0.849 1.517 -0.854"}}, {"species": "BMe(OH)", "name": "hydroxo(methyl)boron", "formula": "CH4BO", "spin": "doublet", "⟨S²⟩_in_ωB97M-V": 0.751, "starts_relaxed": {"by the learned potential": 32, "by DFT, until clearly higher": 3}, "in_PBE0-D3(BJ)": {"bonds_to_the_centre": [{"ligand": "Me", "count": 1, "distances_Å": {"B–C": 1.555}, "bond_order": 1.06, "relaxed_force_constant_N_per_m": 373, "ligand's_intrinsic_charge_e": -0.14}, {"ligand": "OH", "count": 1, "distances_Å": {"B–O": 1.343}, "bond_order": 1.32, "relaxed_force_constant_N_per_m": 672, "ligand's_intrinsic_charge_e": -0.16}], "angles_degrees": {"C–B–O": [124]}, "centre's_charge_e": {"intrinsic": 0.29, "Bader": 1.47}, "centre's_intrinsic_spin_population": 0.89, "dipole_moment_D": 0.59, "highest_filled_level_eV": -5.24, "orbital_gap_eV": 4.25, "zero_point_energy_kJ_per_mol": 139.7, "entropy_at_298_K_J_per_mol_K": 276, "strongest_harmonic_infrared_bands_[cm⁻¹,km/mol]": [[545, 76], [891, 76], [1102, 125], [1388, 213], [3902, 136]], "atoms_Å": "B 0.000 0.000 0.000; C 0.468 -0.429 -1.419; H -0.396 -0.550 -2.078; H 1.038 -1.364 -1.406; H 1.082 0.355 -1.868; O 0.261 -0.702 1.114; H -0.093 -0.310 1.914"}}, {"species": "OH", "name": "hydroxyl radical", "formula": "HO", "smiles": "[OH]", "spin": "doublet", "⟨S²⟩_in_ωB97M-V": 0.753}], "run_times": ["search over shapes, conformers and spins, with the learned potential OrbMol-v2, 3 runs (2 to 9 atoms): 14 to 38 s each on 4 vCPUs (AMD EPYC, Intel Xeon).", "PBE0-D3(BJ) relaxations and vibrations, in the DFT code, 3 runs (2 to 9 atoms): 5 to 61 s each on 4 vCPUs (AMD EPYC).", "single points in four functionals, with PBE0's charges and bond orders, in the DFT code, 3 runs (2 to 9 atoms): 8 to 44 s each on 4 vCPUs (AMD EPYC).", "CCSD(T) in a triple-zeta basis, and MP2 in a quadruple-zeta one, in the DFT code (9 atoms): 21 s on 8 vCPUs (AMD EPYC).", "CCSD(T) in a triple-zeta basis, and MP2 in a quadruple-zeta one, in the DFT code, 2 runs (2 to 7 atoms): 3 to 50 s each on 4 vCPUs (AMD EPYC).", "PBE0-D3(BJ) single points of the two unrelaxed fragments, in the DFT code (7 atoms): 9 s on 4 vCPUs (AMD EPYC)."]}